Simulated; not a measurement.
{"formula": "Ba3CaGe2O8", "space_group": "P-3m1", "property": "Seebeck coefficient against doping and temperature", "of": {"carriers": "electrons"}, "method": {"name": "Boltzmann equation at a constant relaxation time, on r²SCAN's bands with spin–orbit coupling", "program": "The DFT code and BoltzTraP2 26.3.1", "known_error": "In our only tests with gaps over 1 eV in r²SCAN, on three oxides and TiCoSb, whose gaps reach 2.2 eV, it fell short of all 14 measured coefficients, typically by a third."}, "notes": ["BoltzTraP2 interpolated the bands from 52 k-points that symmetry leaves distinct, and misses further points near the edges by about 2 meV.", "Each mass is that of one parabolic band with as many electrons and the same conductivity or Seebeck coefficient.", "The values without an axis are for grains of all orientations side by side.", "While one sign of carrier conducts, the coefficient depends on how the relaxation time changes with energy, and not on its length. The second set of values has scattering in proportion to the density of states, which in doped crystals missed measurements by more, nearly always falling short, and sometimes had the wrong sign.", "The highest power factor is sought among the dopings of 10¹⁷ to 10²¹ per cm³ that give the coefficient the carriers' own sign, and leave the Fermi level within 0.5 eV of the gap.", "Doping only moves the Fermi level in the static crystal's bands, which is crude at 10²¹ per cm³. Phonon drag and polarons are left out, and whether the crystal can be so doped or so heated isn't calculated.", "The remaining notes are on the crystal's structure and ground state.", "The gap in r²SCAN is typically 20 to 30% too narrow, by our tests."], "caution": "Some of these results are doubtful; see the notes after them.", "values": {"net_doping_per_cm3": [1e+18, 1e+19, 1e+20, 1e+21], "seebeck_coefficient_microvolt_per_K": {"300 K": [-381, -193, -58, null], "600 K": [-472, -277, -109, null], "900 K": [-526, -330, -150, null]}, "seebeck_coefficient_with_scattering_by_density_of_states_microvolt_per_K": {"300 K": [-331, -150, -35, null], "600 K": [-421, -228, -71, null], "900 K": [-473, -277, -103, null]}, "seebeck_coefficient_by_axis_microvolt_per_K": {"a": {"300 K": [-381, -193, -59, null], "600 K": [-472, -277, -110, null], "900 K": [-527, -330, -151, null]}, "c": {"300 K": [-380, -192, -58, null], "600 K": [-470, -276, -108, null], "900 K": [-524, -328, -148, null]}}, "conductivity_over_relaxation_time_1e18_per_ohm_m_s": {"300 K": [0.066, 0.65, 6.1, null], "600 K": [0.063, 0.63, 6.0, null], "900 K": [0.061, 0.6, 5.8, null]}, "conductivity_over_relaxation_time_by_axis_1e18_per_ohm_m_s": {"a": {"300 K": [0.067, 0.66, 6.2, null], "600 K": [0.064, 0.64, 6.1, null], "900 K": [0.062, 0.61, 5.9, null]}, "c": {"300 K": [0.065, 0.64, 5.9, null], "600 K": [0.062, 0.62, 5.8, null], "900 K": [0.059, 0.59, 5.6, null]}}, "fermi_level_above_the_conduction_band_bottom_eV": {"300 K": [-0.05, 0.02, 0.18, null], "600 K": [-0.15, -0.03, 0.16, null], "900 K": [-0.28, -0.1, 0.14, null]}, "conductivity_mass_in_electron_masses": {"300 K": [0.43, 0.43, 0.46, null], "600 K": [0.44, 0.45, 0.47, null], "900 K": [0.46, 0.47, 0.49, null]}, "seebeck_mass_in_electron_masses": {"300 K": [0.42, 0.42, 0.43, null], "600 K": [0.42, 0.42, 0.43, null], "900 K": [0.43, 0.43, 0.44, null]}, "highest_power_factor_over_relaxation_time_1e10_W_per_m_K2_s": {"300 K": 2.7, "600 K": 7.3, "900 K": 13}, "doping_at_that_power_factor_per_cm3": {"300 K": 2e+19, "600 K": 7e+19, "900 K": 1e+20}, "seebeck_coefficient_at_that_power_factor_microvolt_per_K": {"300 K": -130, "600 K": -135, "900 K": -135}, "gap_of_these_bands_eV": 5.05}, "structure": {"cell": {"a": 5.895, "c": 7.492}, "sites": [["Ba", "1a", 0, 0, 0], ["Ba", "2d", "1/3", "2/3", 0.3403], ["Ca", "1b", 0, 0, 0.5], ["Ge", "2d", "1/3", "2/3", 0.7861], ["O", "2d", "1/3", "2/3", 0.0158], ["O", "6i", 0.1744, 0.8256, 0.692]], "relaxed_in": "r²SCAN", "starting_structure": "a calculated one from the Alexandria database"}, "ground_state": {"method": "r²SCAN", "program": "dft", "energy_above_hull_meV_per_atom": 0, "magnetic_order": "none"}, "notes_on_the_results": {"notes": ["The bands have a gap of 5.05 eV, against a gap of 5.04 eV without spin–orbit coupling.", "Within 0.3 eV of their bottom, the conduction bands have minima at Γ (one valley).", "A null Seebeck coefficient at one doping is where the Fermi level would lie over 0.5 eV beyond the gap, which wasn't calculated."]}, "run_times": {"this_property": ["r²SCAN+SOC single point with band energies, 3 runs (14 atoms, 48 k-points): from 18 s (bands at 6 k-points) to 20 s (bands at 47 k-points) on 16 vCPUs (Intel Xeon), summing to 58 s.", "BoltzTraP2, band interpolation and Boltzmann transport (14 atoms, 16 bands, 52 irreducible k-points): 8 s on 4 vCPUs (AMD EPYC).", "BoltzTraP2, band interpolation and search for valleys (14 atoms, 16 bands, 52 irreducible k-points): 3 s on 4 vCPUs (AMD EPYC).", "Together these used 16 vCPU-minutes."]}}